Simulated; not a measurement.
{"formula": "BaBeUS4", "space_group": "P2_1/m", "property": "refractive index and optical absorption", "method": {"name": "r²SCAN by independent particles, moved to HSE06's gap, without excitons, local fields, phonons or spin–orbit coupling", "program": "dft", "known_error": "In our test on PbTe, whose gap spin–orbit coupling nearly closes, this method falsely made it a solar cell of 28% efficiency."}, "notes": ["Spin–orbit coupling, which is left out, splits a partly filled f shell, and may change the gap and this spectrum markedly.", "The onsets share the error of HSE06's gap. We have no test on such magnets, and in our tests on four magnetic dioxides of actinides HSE06 missed the measured gap by 0.3 eV on average.", "Coordinates of k are in the reciprocal axes of the conventional cell.", "The remaining notes are on the crystal's structure and ground state.", "A partly filled 5f shell has several states in r²SCAN, and a calculation can end in one that is up to 0.1 eV per atom above the lowest, with another gap and another ranking of the magnetic orders.", "The ground state's moments on uranium are the spins alone, without the orbital moments that spin–orbit coupling brings. The real moments on uranium, and their order, may be quite different, or they may vanish.", "r²SCAN puts the filled 5f levels of uranium too high and the empty ones too low, so the real gap may be much wider than r²SCAN's.", "With spin–orbit coupling a gap in r²SCAN is usually too narrow, so it needn't be nearer the real one than the gap without.", "r²SCAN can choose the wrong magnetic order, or give one to a crystal that really has none."], "caution": "Some of these results are doubtful; see the notes after them.", "structure": {"cell": {"a": 6.223, "b": 6.452, "c": 8.459, "beta": 108.76}, "sites": [["Ba", "2e", 0.238, 0.25, 0.4345], ["Be", "2e", 0.7177, 0.25, 0.8209], ["U", "2e", 0.2659, 0.25, 0.9446], ["S", "2e", 0.9086, 0.25, 0.6549], ["S", "2e", 0.9238, 0.25, 0.071], ["S", "4f", 0.4938, 0.5016, 0.7812]], "relaxed_in": "r²SCAN", "starting_structure": "a calculated one from the Alexandria database"}, "values": {"refractive_index_at_long_wavelengths": 2.44, "electronic_permittivity": 5.97, "refractive_index_at_589_nm": 2.75, "refractive_index_at_589_nm_by_polarisation": {"perpendicular to the ab plane": 2.6, "along a": 2.72, "along b": 2.91}, "birefringence_at_long_wavelengths": 0.083, "birefringence_at_589_nm": 0.313, "abbe_number": null, "onset_of_direct_absorption_at_1_per_μm_eV": 2.03, "onset_above_band_gap_eV": 0.09, "onset_of_direct_absorption_at_10_per_μm_eV": 3.07, "direct_absorption_at_589_nm_per_μm": 2.4, "efficiency_of_an_ideal_solar_cell_0.5_μm_thick_by_direct_absorption_percent": 20.9}, "ground_state": {"method": "r²SCAN", "program": "dft", "energy_above_hull_meV_per_atom": 33, "magnetic_order": "ferromagnetic", "kind_of_order_is_decided_in_this_method": false}, "notes_on_the_results": {"notes": ["Spin–orbit coupling takes much of r²SCAN's gap, so this spectrum, which lacks it, may be far from the real one.", "Every transition is moved up by 1.20 eV, which makes the least direct gap 1.94 eV, as in HSE06. That is also its band gap.", "The transition across r²SCAN's least direct gap, at the zone-boundary point k = (0.5, 0, 0), is forbidden or nearly so: its Kane energy 2|p|²/m is under 0.01 eV. The first transition at that point whose mean Kane energy is 1 eV or more lies 2.49 eV higher.", "Some polarisation reaches 1 per μm at 2.00 eV, and at 2.21 eV all of them do, a spread of 0.20 eV. The first polarisation lies at 7° from c and the last nearly perpendicular to the bc plane, 76° apart.", "Up to 9 eV, the mean ε₂, smoothed by 0.1 eV, has peaks of 1.3 at 2.5 eV, 4.4 at 4.8 eV and 8.2 at 8.7 eV.", "Light of 589 nm lies above the direct gap, so the index there is the real part of a complex one, which we haven't tested and which can change fast with the wavelength. The mean index doesn't rise from 656 nm to 486, where it is 2.64 and 2.61, so it has no Abbe number.", "Sunlight (AM1.5G) offers 16.0 mA/cm² above the band gap of 1.94 eV, of which a film 500 nm thick on a mirror, with no reflection at its front, absorbs 13.9. With only the radiative loss of a perfect absorber with that gap, a film's efficiency would be 20.9%. That is as uncertain as the absorption near the edge.", "The shift exceeds the gap that it corrects, so the strength of the absorption near the edge is uncertain. Where that absorption is strong, the index is uncertain too, even at long wavelengths. In a magnet one shift for all transitions is crude, and those within an ion's own shell, which colour many such crystals, are missing. With uranium, spin–orbit coupling could lower the edge by anything from almost nothing to about 1.2 eV, and no value from this spectrum is corrected for that. If p, d or f levels of uranium form a band edge, spin–orbit coupling mixes them, which can brighten a weak or forbidden transition, though not one that parity forbids, and can shrink the spread between polarisations. r²SCAN misplaces the f levels of uranium, so the transitions from or to them are unreliable.", "The remaining notes are on the crystal's structure and ground state.", "The magnetic order is undecided, since the lowest states are too close to rank with confidence."]}, "run_times": {"this_property": ["HSE06 single point with band energies, 2 runs (14 atoms, 24 k-points, bands at 5 k-points, spin-polarised): 2.8 to 7.9 min each on 16 vCPUs.", "PBEsol+U single point, 2 runs (14 atoms, 12 k-points, spin-polarised): 6 to 11 s each on 4 vCPUs (AMD EPYC).", "PBEsol+U search for the lowest filling of the orbitals (14 atoms, 12 k-points, spin-polarised, light settings): 34 s on 4 vCPUs (AMD EPYC).", "r²SCAN single point with independent-particle optics, 2 runs (14 atoms, 192 k-points, spin-polarised): 1.7 min (1 k-point for the optics, 55 empty bands) and 19 min (94 empty bands, k·p interpolation between the k-points) on 16 vCPUs (Intel Xeon).", "Together these used 8.4 vCPU-hours."]}}